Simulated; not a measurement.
{"formula": "Cu3Mg(OH)6Cl2", "space_group": "P-3m1", "property": "relaxed structure and ground state", "method": {"name": "AM05", "program": "VASP 6.6.1", "in_general": "The crystal is relaxed with density functional theory in VASP, a plane-wave PAW code, using AM05, a GGA functional, with spin. DFT starts from a learned potential's guess (PET-MAD or PET-OMat) where that lies near the starting structure, and from the starting structure too where the guess goes far. A few collinear magnetic orders are tried wherever a moment survives, and the relaxation keeps the starting symmetry unless such an order lowers it. All this is at 0 K, for perfectly ordered crystals, without zero-point energy, spin–orbit coupling, a Hubbard U or long-range dispersion forces. VASP gives the energies, forces and stresses, and our own optimiser moves the atoms and the cell, with the stress corrected for the finite cutoff."}, "caution": "Some of these results are doubtful; see the notes after them.", "structure": {"cell": {"a": 6.236, "c": 5.76}, "sites": [["Cu", "3e", 0.5, 0, 0], ["Mg", "1a", 0, 0, 0], ["O", "6i", 0.1768, 0.8232, 0.1551], ["H", "6i", 0.2048, 0.7952, 0.3191], ["Cl", "2d", "1/3", "2/3", 0.6123]], "relaxed_in": "AM05", "starting_structure": "a measured one from the Crystallography Open Database", "before_relaxation": {"space_group": "P-3m1", "cell": {"a": 6.273, "c": 5.747}, "sites": [["Cu", "3e", 0.5, 0, 0], ["Mg", "1a", 0, 0, 0], ["O", "6i", 0.1759, 0.8241, 0.1558], ["H", "6i", 0.203, 0.797, 0.283], ["Cl", "2d", "1/3", "2/3", 0.6364]]}}, "values": {"volume_Å3_per_atom": 10.78, "density_g_per_cm3": 3.32, "band_gap_eV": 0.47, "least_direct_gap_eV": 0.54, "magnetic_order": "antiferromagnetic", "net_spin_moment_μB_per_formula_unit": 0.0, "largest_atomic_spin_moment_μB": 0.59}, "measured": ["Measured at 293 K: a = 6.273 Å and c = 5.747 Å (Malcherek and Schlüter, Acta Crystallographica B, 2007; COD 2102738). The relaxed volume is 0.9% smaller. In the measured cell, the relaxed fractional coordinates put every atom but H within 0.14 Å of its measured place, and every H within 0.21 Å. A measured place of H is often rough, above all where it was found with X-rays, which hardly see H and put it too near the atom that it is bonded to."], "notes_on_the_results": {"notes": ["Relaxed Cu₃Mg(OH)₆Cl₂: space group P-3m1, 18 atoms in the primitive cell, 10.78 Å³ per atom, 3.32 g/cm³", "Neighbours: Cu has 4 O at 1.96 Å and 2 Cl at 2.87 Å [CuO₄Cl₂ octahedron, uneven bonds, angles 84 to 96°]. Mg has 6 O at 2.11 Å. O has 1 H at 0.99 Å, 2 Cu at 1.96 Å and 1 Mg at 2.11 Å. H has 1 O at 0.99 Å, and faces 1 Cl at 2.19 Å (O–H···Cl 158°). Cl has 3 H at 2.19 Å on other atoms and 3 Cu at 2.87 Å. The shortest Cu–Cu distance is 3.12 Å and Cu–Mg 3.12 Å.", "The strongest bonds, judged by their lengths, form layers, and the shortest contact between those is H–Cl at 2.19 Å. Between atoms other than H it is O–Cl at 3.13 Å.", "DFT ends in this structure both from the starting structure and from a learned potential's guess.", "Elemental O couldn't be calculated in AM05, so there is no formation energy.", "Elemental Cl couldn't be calculated in AM05, so there is no formation energy.", "Magnetism: antiferromagnetic, with no net moment. Spins are opposed in 1/3 of the Cu–Cu pairs at 3.12 Å. The spins form (100) layers 2.7 Å apart, two up and two down. The moments within atomic spheres, whose radii are about 0.4 of each atom's shortest bond and so grow with it, are Cu ±0.59; O ±0.08 and 0.00 μB.", "This is the lowest state found from eight collinear starts. On the structure relaxed from parallel spins, rougher runs with fewer k-points give the states these energies in meV per Cu, by the share of Cu–Cu pairs that are opposed: this order (1/3 at 3.12 Å, 2/3 at 5.40 Å and none at 5.76 Å), −2.5; 2/3 at 3.12 Å, 1/3 at 5.40 Å and all at 5.76 Å, −1.6; 2/3 at 3.12 Å, 1/3 at 5.40 Å and none at 5.76 Å, −1.6; none at 3.12 Å, none at 5.40 Å and all at 5.76 Å, −0.1; parallel, 0. With each relaxed and with the full k-points, this state lies 4.1 meV per Cu below parallel spins. The list leaves out further states, from +1.2 up.", "This order shifts atoms by up to 0.03 Å, which is averaged out in the structure above.", "Band gap (AM05): 0.47 eV, indirect. The least direct gap is 0.54 eV. That is in the zone of the magnetic cell, which is twice as large as the crystal's primitive cell and folds its bands."]}, "run_times": {"this_calculation": ["VASP, AM05 single point, 12 runs: from 21 s (18 atoms, 4×4×4 k-mesh, light settings) to 3.4 min (36 atoms, 32 k-points, spin-polarised, light settings) on 32 vCPUs, summing to 20 min.", "The learned potential PET-OMat, finite-difference Hessian to precondition DFT's relaxation, 8 runs: from 10 s (18 atoms) to 16 s (36 atoms) on 4 vCPUs (AMD EPYC), summing to 97 s.", "VASP, AM05 relaxation, 8 runs (spin-polarised): from 2.5 min (18 atoms, 144 k-points, 3 steps) to 17 min (18 atoms, 36 k-points, 14 steps) on 32 vCPUs, summing to 63 min.", "VASP, AM05 single point with band energies (36 atoms, 72 k-points, bands at 161 k-points, spin-polarised): 17 min on 32 vCPUs (Intel Xeon).", "Together these used 54 vCPU-hours."]}}